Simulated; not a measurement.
{"series": "Responses to fields and strains: Al0.75Sc0.25N with 3 X on cation sites and 1 cation vacancy, in a cell of 48 formula units, as a film at +3% strain", "what_changes": "the element X", "about": "These values are gathered from the members' own records, and the series may have further members that aren't given here. A pair of members is compared in the methods that have both. The methods disagree on it if two put it in opposite orders, each by more than any stated margin, and it's otherwise too close to tell if one is within that margin. Signs are counted likewise. A percentage is null where the mean size is within the margin. Agreement between methods doesn't show that they're right.", "quantities": [{"quantity": "the wurtzite phase's static permittivity along c", "methods_and_checks": ["DFT, for one domain at 0 K, from structures that the learned potential PET-MAD proposed. Each functional has its own relaxations. Against measurements, the static permittivity of stress-free cells in r²SCAN+rVV10 had errors of −35 to +15% (9 values) in AlN and its alloys."], "members": [{"member": "Hf", "note": "No value in r²SCAN+rVV10. It had 1 of its 24 columns turn over."}, {"member": "Zr", "note": "Its own record lists a doubt. The wurtzite phase's ions don't respond linearly to fields of ±1 MV/cm in r²SCAN+rVV10, so its linear values may hold only for much smaller ones.", "r²SCAN+rVV10": 28.78, "r²SCAN": 18.18, "PBEsol": 20.56, "LDA": 20.27}, {"member": "Si", "r²SCAN+rVV10": 14.63, "r²SCAN": 14.28, "PBEsol": 17.14, "LDA": 17.17}], "agreement": {"margin": 0.05, "all methods": {"on_each_member's_sign": {"agree": 2, "disagree": 0}, "on_each_pair's_order": {"agree": 1, "disagree": 0}}, "r²SCAN against r²SCAN+rVV10": {"on_each_member's_sign": {"agree": 2, "disagree": 0}, "on_each_pair's_order": {"agree": 1, "disagree": 0}, "mean_difference": -5.48, "mean_absolute_difference_as_percent_of_the_mean_size": 25.2, "mean_absolute_difference_in_changes_between_members_as_percent_of_their_mean_size": 72.4}, "PBEsol against r²SCAN+rVV10": {"on_each_member's_sign": {"agree": 2, "disagree": 0}, "on_each_pair's_order": {"agree": 1, "disagree": 0}, "mean_difference": -2.86, "mean_absolute_difference_as_percent_of_the_mean_size": 24.7, "mean_absolute_difference_in_changes_between_members_as_percent_of_their_mean_size": 75.8}, "LDA against r²SCAN+rVV10": {"on_each_member's_sign": {"agree": 2, "disagree": 0}, "on_each_pair's_order": {"agree": 1, "disagree": 0}, "mean_difference": -2.99, "mean_absolute_difference_as_percent_of_the_mean_size": 25.5, "mean_absolute_difference_in_changes_between_members_as_percent_of_their_mean_size": 78.1}}}, {"quantity": "the wurtzite phase's e33, in C/m²", "methods_and_checks": ["DFT, for one domain at 0 K, from structures that the learned potential PET-MAD proposed. Each functional has its own relaxations. Against measurements, the constants e of stress-free cells in r²SCAN+rVV10 had errors of −13 to +24% (14 values) in AlN and its alloys."], "members": [{"member": "Hf", "note": "No value in r²SCAN+rVV10. It had 1 of its 24 columns turn over."}, {"member": "Zr", "note": "Its own record lists a doubt. The wurtzite phase's ions don't respond linearly to fields of ±1 MV/cm in r²SCAN+rVV10, so its linear values may hold only for much smaller ones.", "r²SCAN+rVV10": 6.95, "r²SCAN": 3.73, "PBEsol": 3.74, "LDA": 3.91}, {"member": "Si", "r²SCAN+rVV10": 3.34, "r²SCAN": 3.11, "PBEsol": 4.04, "LDA": 4.15}], "agreement": {"margin": 0.015, "all methods": {"on_each_member's_sign": {"agree": 2, "disagree": 0}, "on_each_pair's_order": {"agree": 0, "disagree": 1}}, "r²SCAN against r²SCAN+rVV10": {"on_each_member's_sign": {"agree": 2, "disagree": 0}, "on_each_pair's_order": {"agree": 1, "disagree": 0}, "mean_difference": -1.73, "mean_absolute_difference_as_percent_of_the_mean_size": 33.5, "mean_absolute_difference_in_changes_between_members_as_percent_of_their_mean_size": 82.8}, "PBEsol against r²SCAN+rVV10": {"on_each_member's_sign": {"agree": 2, "disagree": 0}, "on_each_pair's_order": {"agree": 0, "disagree": 1}, "mean_difference": -1.25, "mean_absolute_difference_as_percent_of_the_mean_size": 38.0, "mean_absolute_difference_in_changes_between_members_as_percent_of_their_mean_size": 108.3}, "LDA against r²SCAN+rVV10": {"on_each_member's_sign": {"agree": 2, "disagree": 0}, "on_each_pair's_order": {"agree": 0, "disagree": 1}, "mean_difference": -1.11, "mean_absolute_difference_as_percent_of_the_mean_size": 37.4, "mean_absolute_difference_in_changes_between_members_as_percent_of_their_mean_size": 106.6}}}, {"quantity": "the wurtzite phase's d33 with its plane clamped, in pm/V", "methods_and_checks": ["DFT, for one domain at 0 K, from structures that the learned potential PET-MAD proposed. Each functional has its own relaxations. Against measurements, the constants d of stress-free cells in r²SCAN+rVV10 had errors of −22 to +28% (9 values) in AlN and its alloys."], "members": [{"member": "Hf", "note": "No value in r²SCAN+rVV10. It had 1 of its 24 columns turn over."}, {"member": "Zr", "note": "Its own record lists a doubt. The wurtzite phase's softest strain has a modulus of 26 GPa in r²SCAN+rVV10, 119 GPa in r²SCAN, 115 GPa in PBEsol and 118 GPa in LDA, so the constants d that involve it are uncertain. The wurtzite phase's ions don't respond linearly to fields of ±1 MV/cm in r²SCAN+rVV10, so its linear values may hold only for much smaller ones.", "r²SCAN+rVV10": 230.67, "r²SCAN": 25.95, "PBEsol": 30.41, "LDA": 32.0}, {"member": "Si", "r²SCAN+rVV10": 21.03, "r²SCAN": 18.33, "PBEsol": 35.68, "LDA": 33.88}], "agreement": {"margin": 0.05, "all methods": {"on_each_member's_sign": {"agree": 2, "disagree": 0}, "on_each_pair's_order": {"agree": 0, "disagree": 1}}, "r²SCAN against r²SCAN+rVV10": {"on_each_member's_sign": {"agree": 2, "disagree": 0}, "on_each_pair's_order": {"agree": 1, "disagree": 0}, "mean_difference": -104.0, "mean_absolute_difference_as_percent_of_the_mean_size": 82.4, "mean_absolute_difference_in_changes_between_members_as_percent_of_their_mean_size": 96.4}, "PBEsol against r²SCAN+rVV10": {"on_each_member's_sign": {"agree": 2, "disagree": 0}, "on_each_pair's_order": {"agree": 0, "disagree": 1}, "mean_difference": -92.8, "mean_absolute_difference_as_percent_of_the_mean_size": 85.4, "mean_absolute_difference_in_changes_between_members_as_percent_of_their_mean_size": 102.5}, "LDA against r²SCAN+rVV10": {"on_each_member's_sign": {"agree": 2, "disagree": 0}, "on_each_pair's_order": {"agree": 0, "disagree": 1}, "mean_difference": -92.9, "mean_absolute_difference_as_percent_of_the_mean_size": 84.0, "mean_absolute_difference_in_changes_between_members_as_percent_of_their_mean_size": 100.9}}}, {"quantity": "the wurtzite phase's thickness coupling kt², in %", "methods_and_checks": ["DFT, for one domain at 0 K, from structures that the learned potential PET-MAD proposed. Each functional has its own relaxations. Against measurements, the coupling of stress-free cells in r²SCAN+rVV10 had errors of −4 to +94% (7 values) in AlN and its alloys."], "members": [{"member": "Hf", "note": "No value in r²SCAN+rVV10. It had 1 of its 24 columns turn over."}, {"member": "Zr", "note": "Its own record lists a doubt. The wurtzite phase's ions don't respond linearly to fields of ±1 MV/cm in r²SCAN+rVV10, so its linear values may hold only for much smaller ones.", "r²SCAN+rVV10": 86.3, "r²SCAN": 37.6, "PBEsol": 38.5, "LDA": 41.1}, {"member": "Si", "r²SCAN+rVV10": 35.2, "r²SCAN": 31.1, "PBEsol": 48.7, "LDA": 48.0}], "agreement": {"margin": 0.15, "all methods": {"on_each_member's_sign": {"agree": 2, "disagree": 0}, "on_each_pair's_order": {"agree": 0, "disagree": 1}}, "r²SCAN against r²SCAN+rVV10": {"on_each_member's_sign": {"agree": 2, "disagree": 0}, "on_each_pair's_order": {"agree": 1, "disagree": 0}, "mean_difference": -26.4, "mean_absolute_difference_as_percent_of_the_mean_size": 43.5, "mean_absolute_difference_in_changes_between_members_as_percent_of_their_mean_size": 87.3}, "PBEsol against r²SCAN+rVV10": {"on_each_member's_sign": {"agree": 2, "disagree": 0}, "on_each_pair's_order": {"agree": 0, "disagree": 1}, "mean_difference": -17.1, "mean_absolute_difference_as_percent_of_the_mean_size": 50.5, "mean_absolute_difference_in_changes_between_members_as_percent_of_their_mean_size": 120.0}, "LDA against r²SCAN+rVV10": {"on_each_member's_sign": {"agree": 2, "disagree": 0}, "on_each_pair's_order": {"agree": 0, "disagree": 1}, "mean_difference": -16.2, "mean_absolute_difference_as_percent_of_the_mean_size": 47.7, "mean_absolute_difference_in_changes_between_members_as_percent_of_their_mean_size": 113.5}}}, {"quantity": "the wurtzite phase's C33, in GPa", "methods_and_checks": ["DFT, for one domain at 0 K, from structures that the learned potential PET-MAD proposed. Each functional has its own relaxations. Against measurements, the stiffness of stress-free cells in r²SCAN+rVV10 had errors of −16 to +14% (19 values) in AlN and its alloys."], "members": [{"member": "Hf", "note": "No value in r²SCAN+rVV10. It had 1 of its 24 columns turn over."}, {"member": "Zr", "note": "Its own record lists a doubt. The wurtzite phase's ions don't respond linearly to fields of ±1 MV/cm in r²SCAN+rVV10, so its linear values may hold only for much smaller ones.", "r²SCAN+rVV10": 30.0, "r²SCAN": 144.0, "PBEsol": 123.0, "LDA": 122.0}, {"member": "Si", "r²SCAN+rVV10": 159.0, "r²SCAN": 170.0, "PBEsol": 113.0, "LDA": 122.0}], "agreement": {"margin": 1.5, "all methods": {"on_each_member's_sign": {"agree": 2, "disagree": 0}, "on_each_pair's_order": {"agree": 0, "disagree": 1}}, "r²SCAN against r²SCAN+rVV10": {"on_each_member's_sign": {"agree": 2, "disagree": 0}, "on_each_pair's_order": {"agree": 1, "disagree": 0}, "mean_difference": 62.5, "mean_absolute_difference_as_percent_of_the_mean_size": 66.1, "mean_absolute_difference_in_changes_between_members_as_percent_of_their_mean_size": 79.8}, "PBEsol against r²SCAN+rVV10": {"on_each_member's_sign": {"agree": 2, "disagree": 0}, "on_each_pair's_order": {"agree": 0, "disagree": 1}, "mean_difference": 23.5, "mean_absolute_difference_as_percent_of_the_mean_size": 73.5, "mean_absolute_difference_in_changes_between_members_as_percent_of_their_mean_size": 107.8}, "LDA against r²SCAN+rVV10": {"on_each_member's_sign": {"agree": 2, "disagree": 0}, "on_each_pair's_order": {"agree": 0, "disagree": 0, "too_close_to_tell": 1}, "mean_difference": 27.5, "mean_absolute_difference_as_percent_of_the_mean_size": 68.3, "mean_absolute_difference_in_changes_between_members_as_percent_of_their_mean_size": 100.0}}}]}